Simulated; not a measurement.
{"formula": "CuPtTaO6", "space_group": "P4_2nm", "property": "electric field gradients and quadrupole couplings", "method": {"name": "r²SCAN+U (U = 3 eV on Cu)", "program": "dft", "known_error": "In our tests on 74 crystals, none a known magnet or with a U, 83 quadrupole couplings lay typically 10% from the measured ones, but small ones can be far off, and in four salts with nearly degenerate d orbitals Fe's Mössbauer splittings were mostly 1.6 to 3 times too large."}, "notes": ["The gradients are for atoms at rest. Vzz is the tensor's principal value of largest size. A coupling is the size of eQVzz/h, for the isotope's tabulated quadrupole moment Q (Stone, IAEA, INDC(NDS)-0833, 2021). A site's number counts its element's sites in the structure's order.", "Spin–orbit coupling is left out, which can move the gradients at and beside Pt and Ta. In our tests it moved some heavy elements' by next to nothing, and Bi's in Bi₂Se₃ by over half.", "The gradients are those of the magnetic state, whose order, uneven filling of the orbitals or slight distortion can give a site a gradient or an asymmetry that the structure's symmetry forbids. Where it makes a site's atoms differ, the largest is given. An NQR line leaves out the hyperfine field of that order, which would split it.", "The remaining notes are on the crystal's structure and ground state.", "r²SCAN+U can choose the wrong magnetic order, or give one to a crystal that really has none."], "caution": "Some of these results are doubtful; see the notes after them.", "values": {"sites": {"Cu": {"Vzz_1e21_V_per_m2": 12.9, "asymmetry": 0.2, "Vzz_axis": "at right angles to c (towards a neighbouring O)", "isotope": "63Cu", "quadrupole_coupling_size_MHz": 68.8, "highest_NQR_line_MHz": 34.6}, "Pt": {"Vzz_1e21_V_per_m2": null}, "Ta": {"Vzz_1e21_V_per_m2": 12.7, "asymmetry": 0.33, "isotope": "181Ta", "quadrupole_coupling_size_MHz": 974, "highest_NQR_line_MHz": 206}, "O1": {"Vzz_1e21_V_per_m2": 11.0, "asymmetry": 0.66, "isotope": "17O", "quadrupole_coupling_size_MHz": 6.79, "highest_NQR_line_MHz": 1.9}, "O2": {"Vzz_1e21_V_per_m2": 10.0, "asymmetry": 0.91, "isotope": "17O", "quadrupole_coupling_size_MHz": 6.2, "highest_NQR_line_MHz": 1.66}, "O3": {"Vzz_1e21_V_per_m2": 10.2, "asymmetry": 0.65, "isotope": "17O", "quadrupole_coupling_size_MHz": 6.3, "highest_NQR_line_MHz": 1.77}}}, "structure": {"cell": {"a": 4.609, "c": 9.248}, "sites": [["Cu", "2a", 0, 0, 0], ["Pt", "2a", 0, 0, 0.3352], ["Ta", "2a", 0, 0, 0.6684], ["O", "4c", 0.1966, 0.1966, 0.5039], ["O", "4c", 0.1955, 0.1955, 0.172], ["O", "4c", 0.2009, 0.2009, 0.8273]], "relaxed_in": "r²SCAN+U (U = 3 eV on Cu)", "starting_structure": "a calculated one from the Alexandria database"}, "ground_state": {"method": "r²SCAN+U", "program": "dft", "energy_above_hull_meV_per_atom": 81, "magnetic_order": "ferromagnetic", "kind_of_order_is_decided_in_this_method": false}, "notes_on_the_results": {"notes": ["In 10²¹ V/m², Vzz comes out as −3.85 (asymmetry 0.35) at Pt. That isn't given as a value, since it's what is left of large parts that cancel, on which our codes have disagreed.", "By Löwdin's projections, Cu's d orbitals hold 9.12 electrons, and dxy + dx²−y² − (dxz + dyz)/2 − dz² is +0.36, with z along the axis of Vzz. These counts move charge from anions to cations, so they compare only between sites with like neighbours, and to about 0.03 electron. A positive imbalance makes Vzz more positive, but uneven p orbitals, which aren't counted, often outweigh it.", "At Ta, O1, O2 and O3, a coarser mesh of k-points may change the gradient by up to a quarter, or by 0.04 × 10²¹ V/m² where it is small.", "Where the asymmetry is near 1, Vzz's sign and axis say little.", "The remaining notes are on the crystal's structure and ground state.", "The magnetic order is undecided, since the lowest states are too close to rank with confidence.", "The electrons with a U may settle in several states, and this is the lowest that a search found in this cell.", "The crystal comes out as a metal with its U, which suits insulators: a U favours moments, and an order of charges or orbitals that would open a gap can be missed.", "Spin–orbit coupling takes the ground state's density of states at the Fermi level from 0.27 to 0.33 per eV per atom."]}, "run_times": {"this_property": ["r²SCAN+U single point with electric field gradients, 2 runs (18 atoms, spin-polarised): 56 s (968 k-points) and 76 s (486 k-points) on 16 vCPUs.", "r²SCAN+U single point (18 atoms, 486 k-points, spin-polarised): 36 s on 16 vCPUs (AMD EPYC).", "Together these used 45 vCPU-minutes."]}}